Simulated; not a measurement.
{"formula": "K2CdBrCl3", "space_group": "Immm", "property": "spin–orbit splittings at the band edges", "method": {"name": "r²SCAN with spin–orbit coupling", "program": "dft", "known_error": "In our tests on 11 semiconductors with no atom heavier than tellurium, r²SCAN's split-off energies were typically 5% under the measured ones (in Carrier and Wei, arXiv:cond-mat/0403409), while its gaps are usually too narrow, and its spin splittings have had only one test against measurement (Sakano et al., arXiv:1205.3005)."}, "notes": ["The bands, and so the gap, were made self-consistent with spin–orbit coupling, with no atom moved.", "The crystal has an inversion, which with time reversal keeps every level twofold, so no band's spins are split.", "Coordinates of k are in the reciprocal axes of the conventional cell.", "The remaining notes are on the crystal's structure and ground state.", "The gap of a halide in r²SCAN+rVV10 is typically 25 to 35% too narrow, by our tests."], "structure": {"cell": {"a": 5.19, "b": 5.398, "c": 15.529}, "sites": [["K", "4i", 0, 0, 0.3605], ["Cd", "2a", 0, 0, 0], ["Br", "2d", 0.5, 0, 0.5], ["Cl", "2b", 0, 0.5, 0.5], ["Cl", "4i", 0, 0, 0.1663]], "relaxed_in": "r²SCAN+rVV10", "starting_structure": "a calculated one from the Alexandria database"}, "values": {"r²SCAN_gap_without_the_coupling_eV": 3.6, "r²SCAN_gap_with_the_coupling_eV": 3.57, "valence_top_at": "zone-boundary point k = (0.5, 0.5, 0)", "conduction_bottom_at": "Γ", "valence_spin_splitting_meV": 0, "valence_spin_splitting_coefficient_α_eV_Å": 0, "conduction_spin_splitting_meV": 0, "conduction_spin_splitting_coefficient_α_eV_Å": 0}, "ground_state": {"method": "r²SCAN+rVV10", "program": "dft", "energy_above_hull_meV_per_atom": 72, "magnetic_order": "none"}, "notes_on_the_results": {"notes": ["Without the coupling, neither edge is a threefold level that lies clear of the other bands, so no split-off energy is given."]}, "run_times": {"this_property": ["r²SCAN single point, 2 runs (7 atoms): 8 s (72 k-points) and 15 s (200 k-points) on 4 vCPUs (Intel Xeon).", "r²SCAN single point with band energies, 3 runs (7 atoms, 72 k-points): from 13 s (bands at 15 k-points) to 16 s (bands at 63 k-points) on 4 vCPUs (Intel Xeon), summing to 43 s.", "r²SCAN+SOC single point with band energies (7 atoms, 72 k-points, with a search for the band edges over many further k-points): 10 s on 16 vCPUs (Intel Xeon).", "Together these used 7.1 vCPU-minutes."]}}